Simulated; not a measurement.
{"material": "amorphous Sb₅Se₇₂Te₂₃", "nominal_atomic_percent": {"Sb": 5.0, "Se": 72.0, "Te": 23.0}, "how_its_cells_were_made": "A learned potential (a NEP) cooled 6 melts of about 100 atoms (starting temperature 1200 K) at 0.7 K/ps, under 0.3 GPa, and another, PET-MAD, annealed them. VASP, in r²SCAN+rVV10 without spin, then relaxed each glass's atoms and volume at 0 K. The melts were cooled under a load, which was chosen to bring six trial glasses near their measured densities. So fast a quench leaves more disorder than a real glass has, and the composition may really crystallise or unmix.", "cell": "Number 1 of 6. One cell's values scatter about the glass's.", "atoms_in_the_cell": {"Sb": 4, "Se": 71, "Te": 23}, "structure": {"method": "A learned potential's quench, last relaxed in r²SCAN+rVV10 by our DFT code.", "cubic_cell_side_angstrom": 14.668, "positions_angstrom": {"Sb": [[4.81, 14.04, 10.77], [1.87, 4.71, 14.16], [9.51, 14.51, 8.44], [6.26, 12.05, 5.4]], "Se": [[8.92, 5.65, 13.57], [9.26, 11.52, 6.06], [4.72, 10.46, 12.75], [14.42, 11.23, 11.83], [8.72, 2.35, 7.06], [14.35, 14.34, 3.17], [3.96, 4.99, 12.01], [3.36, 13.62, 0.67], [12.61, 5.02, 8.23], [0.42, 9.18, 3.97], [1.36, 10.6, 5.51], [1.46, 12.88, 8.81], [6.41, 5.01, 5.62], [14.25, 7.64, 12.62], [8.31, 12.04, 2.42], [0.25, 2.0, 9.02], [1.59, 11.4, 13.28], [9.86, 6.72, 1.82], [14.39, 7.25, 5.39], [14.15, 12.01, 6.13], [0.06, 4.43, 11.52], [12.08, 11.39, 9.06], [1.59, 7.33, 13.84], [8.67, 7.76, 6.65], [14.29, 9.21, 8.71], [10.67, 5.45, 9.56], [8.67, 9.73, 12.08], [0.49, 12.43, 0.52], [6.84, 2.26, 3.55], [10.08, 3.45, 10.67], [13.2, 1.85, 12.51], [2.57, 3.79, 4.05], [3.82, 1.09, 8.68], [5.3, 9.9, 6.53], [11.73, 7.15, 3.29], [1.18, 2.7, 2.43], [4.1, 0.65, 4.82], [4.73, 2.12, 13.11], [10.43, 13.7, 6.08], [12.72, 0.14, 14.06], [11.43, 8.96, 13.68], [13.01, 9.47, 0.63], [3.69, 13.02, 5.13], [11.55, 13.15, 12.98], [5.04, 7.12, 9.33], [4.48, 6.34, 5.78], [10.35, 10.94, 2.28], [8.21, 0.38, 11.62], [6.2, 12.06, 11.95], [0.81, 7.59, 7.37], [5.88, 6.26, 0.21], [10.0, 12.08, 9.78], [0.0, 4.47, 1.48], [14.57, 6.64, 10.54], [3.68, 7.22, 11.25], [6.66, 10.31, 3.21], [4.38, 8.85, 3.76], [3.23, 12.05, 10.08], [5.63, 14.21, 1.05], [8.33, 6.05, 3.45], [3.21, 0.34, 12.64], [7.25, 4.29, 14.57], [6.61, 12.93, 8.12], [6.85, 8.23, 12.02], [11.87, 0.88, 8.93], [13.19, 12.45, 4.06], [9.31, 9.91, 14.37], [1.64, 1.35, 7.27], [9.33, 1.05, 0.54], [7.93, 5.58, 7.31], [13.42, 7.37, 1.7]], "Te": [[6.69, 1.0, 5.97], [12.43, 1.22, 6.48], [11.75, 8.93, 8.05], [10.75, 9.97, 4.74], [6.11, 10.56, 8.88], [8.99, 13.74, 13.53], [8.8, 9.11, 8.77], [5.74, 10.59, 0.6], [11.3, 3.56, 12.9], [2.2, 3.48, 10.48], [12.53, 1.57, 3.09], [11.81, 3.95, 6.1], [2.13, 12.3, 2.57], [1.24, 3.71, 6.2], [5.01, 2.03, 1.0], [8.99, 3.51, 3.48], [6.08, 2.32, 8.32], [3.85, 5.52, 1.49], [3.35, 9.56, 1.65], [3.46, 5.47, 7.97], [10.15, 0.22, 2.84], [14.45, 13.51, 10.65], [7.92, 6.02, 11.25]]}}, "density": {"method": "The volume that VASP's r²SCAN+rVV10 gave after the learned potential's quench.", "known_error": "It was about 4% under the measured density in 32 chalcogenide glasses and films.", "g_per_cm3": 4.75}, "thermal_conductivity": {"method": "Calculated by the harmonic theory of Allen and Feldman, in r²SCAN+rVV10 without spin, by our plane-wave PAW DFT code. That relaxed the cell's atoms again at its volume, to 0.003 eV/Å, and found its force constants by perturbation theory, at 300 eV and Γ. They were interpolated to 4×4×4 wavevectors. The long-ranged forces of the Born charges are left out in this cell, where the filled and empty levels at that k-point, which may be a defect's, lie within 0.5 eV, and the levels there are smeared by 0.05 eV. A mode's diffusivity sums its couplings to the others by the heat flux, and we gave that sum's delta function a Gaussian's standard deviation of 0.31 meV, which is four spacings of the lower half of the modes. The modes have Bose–Einstein statistics, and the structure is frozen at every temperature. Anharmonicity, the long free paths of sound waves, any electrons' heat and a film's interfaces are left out.", "known_error": "It usually reads low, and it failed its check on changes. For about 35 chalcogenide glasses and films at room temperature, it gave a median of about 0.75 of the measured value, and 0.6 to 1.15 for eight in ten. Most bulk selenides read about 0.7, as did Ge₂Sb₂Te₅, the best-measured film, while one laboratory's films and two Te-rich glasses mostly read high. It followed the changes among bulk Ge–Ga–Se glasses, but among like tellurides it did worse than assuming none. Other temperatures are unchecked, and many such glasses soften or crystallise below 600 K.", "cautions": ["Some of these results are doubtful; see the notes after them."], "at_300_k_w_per_m_k": 0.136, "along_x_y_and_z_at_300_k_w_per_m_k": [0.128, 0.12, 0.16], "by_temperature_w_per_m_k": {"100 K": 0.128, "150 K": 0.133, "200 K": 0.135, "250 K": 0.135, "300 K": 0.136, "400 K": 0.136, "500 K": 0.137, "600 K": 0.137}, "notes_on_the_results": {"cautions": ["In this cell, some interpolated modes away from Γ are imaginary, and are left out."]}}, "run_times": ["r²SCAN+rVV10 relaxation, perturbation theory and Allen–Feldman sums in our DFT code (98 atoms): 1,283 s on 16 vCPUs (AMD EPYC)."]}